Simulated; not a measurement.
{"formula": "Y4NBr3Cl2", "space_group": "C2/m", "property": "band gap", "method": {"name": "HSE06, without phonons or spin–orbit coupling", "program": "dft", "known_error": "In our tests HSE06 closed several narrow gaps, of up to 0.3 eV, and an optical one of 0.75 eV. A zero can also be false where the real crystal has a lower symmetry."}, "notes": ["The calculation keeps the crystal's symmetry, so it could miss a gap that needs orbitals or charges to order, or atoms to pair."], "caution": "The crystal's structure or ground state is in some doubt; see the notes after the results.", "structure": {"cell": {"a": 17.022, "b": 3.694, "c": 7.864, "beta": 103.8}, "sites": [["Y", "4i", 0.1412, 0, 0.0761], ["Y", "4i", 0.5006, 0, 0.2012], ["N", "2a", 0, 0, 0], ["Br", "2c", 0, 0, 0.5], ["Br", "4i", 0.3279, 0, 0.1844], ["Cl", "4i", 0.337, 0, 0.6624]], "relaxed_in": "r²SCAN+rVV10", "starting_structure": "a calculated one from the Open Quantum Materials Database"}, "values": {"band_gap_eV": 0.0}, "ground_state": {"method": "r²SCAN+rVV10", "program": "dft", "energy_above_hull_meV_per_atom": 43, "band_gap_eV": 0.0, "magnetic_order": "none"}, "notes_on_the_results": {"notes": ["The valence and conduction bands overlap, by at least 0.16 eV.", "The remaining notes are on the crystal's structure and ground state.", "The ground state's bands, in r²SCAN+rVV10, touch or overlap only slightly, and that functional can close a real gap."]}, "run_times": {"this_property": ["HSE06 single point with band energies (10 atoms, 80 k-points, bands at 7 k-points): 22 s on 16 vCPUs (Intel Xeon)."]}}